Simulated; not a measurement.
{"formula": "Sc2NiSn2", "space_group": "C2/m", "property": "band gap", "method": {"name": "HSE06, without phonons or spin–orbit coupling", "program": "dft", "known_error": "In our tests HSE06 closed several narrow gaps, of up to 0.3 eV, and an optical one of 0.75 eV. A zero can also be false where the real crystal has a lower symmetry."}, "values": {"band_gap_eV": 0.0, "band_gap_with_spin_orbit_eV": null}, "structure": {"cell": {"a": 10.362, "b": 4.235, "c": 10.354, "beta": 116.04}, "sites": [["Sc", "4i", -0.0002, 0, 0.1691], ["Sc", "4i", 0.1784, 0, 0.6207], ["Ni", "4i", 0.2896, 0, 0.1716], ["Sn", "4i", 0.3407, 0, 0.9394], ["Sn", "4i", 0.4614, 0, 0.6188]], "relaxed_in": "r²SCAN", "starting_structure": "a guess, made by putting other elements into a known structure and scaling its cell"}, "ground_state": {"method": "r²SCAN", "program": "dft", "energy_above_hull_meV_per_atom": 43, "band_gap_eV": 0.0, "band_gap_with_spin_orbit_eV": 0.0, "magnetic_order": "none"}, "notes_on_the_results": {"notes": ["HSE06 with spin–orbit coupling wasn't run, since so plain a metal would have no gap with it either."]}, "run_times": {"this_property": ["HSE06 single point with band energies (10 atoms, 100 k-points, bands at 9 k-points): 51 s on 16 vCPUs (AMD EPYC)."]}}